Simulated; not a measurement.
{"formula": "Y8Ge5P", "space_group": "I-4", "property": "electric field gradients and quadrupole couplings", "method": {"name": "r²SCAN", "program": "dft", "known_error": "In our tests on 74 crystals, 83 quadrupole couplings of various elements lay typically 10% from the measured ones, and within 25% four times in five, though small ones can be far off."}, "notes": ["The gradients are for atoms at rest. Vzz is the tensor's principal value of largest size. A coupling is the size of eQVzz/h, for the isotope's tabulated quadrupole moment Q (Stone, IAEA, INDC(NDS)-0833, 2021). A site's number counts its element's sites in the structure's order."], "caution": "Some of these results are doubtful; see the notes after them.", "values": {"sites": {"Y1": {"Vzz_1e21_V_per_m2": 1.84, "asymmetry": 0.8}, "Y2": {"Vzz_1e21_V_per_m2": 2.67, "asymmetry": 0.44}, "Ge1": {"Vzz_1e21_V_per_m2": 6.54, "asymmetry": 0.0, "Vzz_axis": "along c", "isotope": "73Ge", "quadrupole_coupling_size_MHz": 31.0, "highest_NQR_line_MHz": 5.16}, "Ge2": {"Vzz_1e21_V_per_m2": 6.09, "asymmetry": 0.07, "Vzz_axis": "at right angles to c", "isotope": "73Ge", "quadrupole_coupling_size_MHz": 28.8, "highest_NQR_line_MHz": 4.81}, "P": {"Vzz_1e21_V_per_m2": 3.75, "asymmetry": 0.0}}}, "structure": {"cell": {"a": 8.776, "c": 8.822}, "sites": [["Y", "8g", 0.0645, 0.1888, 0.3083], ["Y", "8g", 0.067, 0.3153, 0.9398], ["Ge", "2a", 0, 0, 0], ["Ge", "8g", 0.1251, 0.2498, 0.6243], ["P", "2c", 0, 0.5, 0.25]], "relaxed_in": "r²SCAN", "starting_structure": "a calculated one from the Alexandria database"}, "ground_state": {"method": "r²SCAN", "program": "dft", "energy_above_hull_meV_per_atom": 34, "magnetic_order": "none"}, "notes_on_the_results": {"notes": ["By Löwdin's projections, Ge1's p orbital along the axis of Vzz holds 1.08 electrons, and the two across it 1.14 each on average; Ge2's p orbital along the axis of Vzz holds 1.09 electrons, and the two across it 1.14 each on average. These counts move charge from anions to cations, so they compare only between sites with like neighbours, and to about 0.03 electron. In our tests an imbalance of under 0.2 electron followed the gradient poorly.", "At Y1, Y2 and P, a coarser mesh of k-points may change the gradient by up to a quarter, or by 0.04 × 10²¹ V/m² where it is small."]}, "run_times": {"this_property": ["r²SCAN single point with electric field gradients, 2 runs (14 atoms): 16 s (256 k-points) and 22 s (500 k-points) on 16 vCPUs (AMD EPYC).", "r²SCAN single point (14 atoms, 256 k-points, spin-polarised): 2.5 min on 16 vCPUs (AMD EPYC).", "Together these used 50 vCPU-minutes."]}}